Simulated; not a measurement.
{"formula": "Cs2SO3", "space_group": "P-3m1", "property": "relaxed structure and formation energy", "method": {"name": "r²SCAN", "program": "dft", "known_error": "On oxides and halides in our tests, it missed measured formation enthalpies by 0.07 eV per atom and volumes by 1% on average. Its competing phases and elements may have used any of our builds. Put on one zero, their energies agreed within 0.13 meV per atom in nine of ten, but about one magnetic run in fifty ended in another state."}, "notes": ["A learned potential took the relaxation's first steps, and DFT finished it. No distortion of lower symmetry was looked for, except any that an order of spins or orbitals brings, so the crystal may be unstable against one.", "The hull is built from a list of measured and predicted phases of these elements, in the same method. Most of those were relaxed by a learned potential and then loosely by DFT, which in a few left the potential's cell as it was.", "A label such as Cs1 counts that element's sites, in the structure's order.", "The formation energy is relative to bcc Cs, orthorhombic S₈ and O₂ molecules.", "Our list of phases has no other structure of this formula, so none was compared.", "The gap in r²SCAN is typically 20 to 30% too narrow, by our tests."], "structure": {"cell": {"a": 6.452, "c": 7.864}, "sites": [["Cs", "1a", 0, 0, 0], ["Cs", "1b", 0, 0, 0.5], ["Cs", "2d", "1/3", "2/3", 0.1794], ["S", "2d", "1/3", "2/3", 0.6926], ["O", "6i", 0.2075, 0.7925, 0.7701]], "relaxed_in": "r²SCAN", "before_relaxation": {"source": "a calculated one from the Alexandria database", "space_group": "P-3m1", "cell": {"a": 6.538, "c": 8.009}, "sites": [["Cs", "1a", 0, 0, 0], ["Cs", "1b", 0, 0, 0.5], ["Cs", "2d", "1/3", "2/3", 0.1856], ["S", "2d", "1/3", "2/3", 0.6934], ["O", "6i", 0.2077, 0.7923, 0.7694]]}}, "values": {"formation_energy_eV_per_atom": -1.839, "energy_above_hull_meV_per_atom": 102, "cohesive_energy_eV_per_atom": 3.98, "band_gap_eV": 4.7, "gap_is_direct": false, "least_direct_gap_eV": 4.76, "density_g_per_cm3": 4.05, "volume_Å3_per_atom": 23.63, "magnetic_order": "none", "dimensions_of_bonding": 3, "is_polar": false, "nearest_neighbours_Å": {"S–O": 1.53, "Cs–O": 2.94}, "neighbours": {"Cs1": "6 O at 2.94 Å [CsO₆ octahedron, angles 86 to 94°]", "Cs2": "6 O at 3.14 Å [CsO₆ octahedron, angles 79 to 101°]", "Cs3": "9 O (6 at 3.28 and 3 at 3.51 Å), 5 S (1 at 3.83, 3 at 3.86 and 1 at 4.04 Å) and 3 Cs at 3.98 Å", "S": "3 O at 1.53 Å and 8 Cs at 3.83 to 4.04 Å", "O": "1 S at 1.53 Å and 5 Cs at 2.94 to 3.51 Å"}, "shortest_distances_of_other_pairs_Å": {"Cs–Cs": 3.93}, "lowest_mixture_of_other_formulas": [{"formula": "Cs2SO4", "space_group": "Pnma", "share_of_atoms": 0.875, "formation_energy_eV_per_atom": -2.043, "structure_is_from": "the Materials Project"}, {"formula": "Cs2S", "space_group": "Fm-3m", "share_of_atoms": 0.125, "formation_energy_eV_per_atom": -1.229, "structure_is_by_analogy": true}], "energy_above_that_mixture_meV_per_atom": 102}, "measured": ["Measured on Cs2SO3 (phase not stated): formation enthalpy -1134.7 kJ/mol (single crystal, 298 K).", "Measured on Cs2SO3 (phase not stated): formation enthalpy -1103 kJ/mol, or -1.905 eV/atom (298 K).", "Measured on Cs2SO3 (phase not stated): formation enthalpy -1.9601 eV/atom (single crystal, 298 K)."], "notes_on_the_results": {"notes": ["The Cs₂S in the mixture lies 5 meV per atom below a measured form, which is in space group Pnma (COD 1525329).", "The relaxed crystal is itself among the listed phases, one built by analogy with a form of Cs₂TeO₃.", "No moments survive from a start with parallel spins.", "The band gap is indirect, from L to a point near k = (0.28, 0, 0.34). At their nearest, the two edges' k-points lie 0.28 Å⁻¹ apart. The least direct gap lies at a point near k = (0.31, 0, 0.4). Here k is in the reciprocal axes of the conventional cell."]}, "run_times": {"relaxation_and_ground_state": ["The learned potential PET-MAD, first guess at the structure, which DFT may not use (12 atoms): 17 s on 4 vCPUs (AMD EPYC).", "r²SCAN single point, 2 runs (12 atoms): 10 s (144 k-points) and 11 s (36 k-points, spin-polarised) on 4 vCPUs (Intel Xeon).", "r²SCAN relaxation (12 atoms, 36 k-points, 6 steps): 13 s on 4 vCPUs (Intel Xeon).", "r²SCAN single point with band energies, 2 runs (12 atoms, 36 k-points): 10 s (bands at 35 k-points) and 19 s (bands at 55 k-points) on 4 vCPUs (Intel Xeon).", "Together these used 5.3 vCPU-minutes."]}}